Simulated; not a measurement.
{"formula": "BaPt4Sn4", "space_group": "P4_2/n", "property": "Mössbauer parameters", "of": {"nucleus": "119Sn"}, "method": {"name": "r²SCAN", "program": "dft", "known_error": "In our tests its isomer shifts missed 27 measured ones by 0.12 mm/s on average, and its splittings were typically a quarter off, and too large for tin(II)."}, "notes": ["The parameters are for atoms at rest. Velocities are for the γ ray of 23.87 keV. The splitting has the sign of eQVzz, for the excited level's tabulated quadrupole moment Q of −132 mb (Stone, IAEA, INDC(NDS)-0833, 2021).", "The isomer shift is against CaSnO₃ or SnO₂, from the density at the nucleus by a straight line that is fitted to the measured shifts of 27 sites. How well it ranks similar crystals hasn't been tested.", "Spin–orbit coupling is left out, which can move the gradients at and beside Pt and Sn. In our tests it moved some heavy elements' by next to nothing, and Bi's in Bi₂Se₃ by over half.", "Where the asymmetry is near 1, the signs and Vzz's axis say little."], "structure": {"origin_choice": 2, "cell": {"a": 9.1, "c": 5.291}, "sites": [["Ba", "2a", 0.25, 0.25, 0.25], ["Pt", "8g", 0.0792, 0.58, 0.6776], ["Sn", "8g", 0.1181, 0.6288, 0.1724]], "relaxed_in": "r²SCAN", "starting_structure": "a calculated one from the Alexandria database"}, "values": {"sites": {"Sn": {"isomer_shift_mm_per_s": 1.76, "quadrupole_splitting_mm_per_s": -0.67, "Vzz_1e21_V_per_m2": 7.13, "asymmetry": 0.94, "Vzz_axis": "towards a neighbouring Pt"}}}, "ground_state": {"method": "r²SCAN", "program": "dft", "energy_above_hull_meV_per_atom": 69, "magnetic_order": "none"}, "notes_on_the_results": {"notes": ["By Löwdin's projections, Sn's valence shell holds 1.44 s and 2.63 p electrons, of which the p orbital along the axis of Vzz holds 0.86 electrons, and the two across it 0.89 each on average. These counts move charge from anions to cations, so they compare only between sites with like neighbours, and to about 0.03 electron. In our tests an imbalance of under 0.2 electron followed the gradient poorly. In a few test crystals an s electron was worth about +3.6 mm/s of shift, and a p electron −0.4."]}, "run_times": {"this_property": ["r²SCAN single point with electric field gradients, 2 runs (18 atoms): 22 s (192 k-points) and 33 s (400 k-points) on 16 vCPUs (Intel Xeon).", "r²SCAN single point (18 atoms, 192 k-points): 43 s on 16 vCPUs (Intel Xeon).", "Together these used 26 vCPU-minutes."]}}